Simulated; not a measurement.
{"formula": "CrSi4O10", "space_group": "P-1", "property": "refractive index and optical absorption", "method": {"name": "r²SCAN+U by independent particles, moved to HSE06's gap, without excitons, local fields, phonons or spin–orbit coupling", "program": "dft", "known_error": "We have no test on magnets, and in our tests on 54 other crystals with direct gaps over 1.2 eV, it missed the refractive index measured below the gap by 3% on average."}, "notes": ["In a magnet one shift for all transitions is crude, and those within an ion's own shell, which colour many such crystals, are missing.", "The onsets share the error of HSE06's gap. In our tests on 44 magnetic insulators of 3d metals, HSE06 missed the measured gap, mostly an edge of absorption, by 0.7 eV on average, and was usually too wide.", "Coordinates of k are in the reciprocal axes of the conventional cell.", "The remaining notes are on the crystal's structure and ground state.", "In our tests on oxides, the gap in r²SCAN with a U missed measured ones by 0.5 eV on average, and was about as often too wide as too narrow.", "r²SCAN+U can choose the wrong magnetic order, or give one to a crystal that really has none."], "caution": "The crystal's structure or ground state is in some doubt; see the notes after the results.", "structure": {"cell": {"a": 7.128, "b": 8.086, "c": 9.506, "alpha": 109, "beta": 102.49, "gamma": 108.19}, "sites": [["Cr", "2i", 0.2195, 0.1769, 0.0865], ["Si", "2i", 0.0985, 0.8992, 0.2626], ["Si", "2i", 0.2709, 0.6012, 0.2513], ["Si", "2i", 0.3318, 0.1193, 0.7721], ["Si", "2i", 0.4737, 0.7993, 0.611], ["O", "2i", 0.1039, 0.1103, 0.6862], ["O", "2i", 0.0684, 0.9657, 0.1141], ["O", "2i", 0.1059, 0.6919, 0.2055], ["O", "2i", 0.1519, 0.3742, 0.1316], ["O", "2i", 0.3456, 0.9206, 0.6803], ["O", "2i", 0.3235, 0.6351, 0.4352], ["O", "2i", 0.3189, 0.0551, 0.4036], ["O", "2i", 0.3591, 0.1516, 0.9559], ["O", "2i", 0.5157, 0.3003, 0.7782], ["O", "2i", 0.5549, 0.7129, 0.7291]], "relaxed_in": "r²SCAN+U (U = 1 eV on Cr)", "starting_structure": "a calculated one from the Materials Project"}, "values": {"refractive_index_at_long_wavelengths": 1.56, "electronic_permittivity": 2.43, "refractive_index_at_589_nm": 1.58, "refractive_index_at_589_nm_by_polarisation": {"at 38° from a": 1.56, "at 14° from b": 1.58, "at 35° from c": 1.61}, "birefringence_at_long_wavelengths": 0.042, "birefringence_at_589_nm": 0.048, "abbe_number": 35, "onset_of_direct_absorption_at_1_per_μm_eV": 3.75, "onset_above_band_gap_eV": 0.03, "onset_of_direct_absorption_at_10_per_μm_eV": 5.18, "direct_absorption_at_589_nm_per_μm": 0, "efficiency_of_an_ideal_solar_cell_0.5_μm_thick_by_direct_absorption_percent": 0.3}, "ground_state": {"method": "r²SCAN+U", "program": "dft", "energy_above_hull_meV_per_atom": 95, "magnetic_order": "ferromagnetic", "kind_of_order_is_decided_in_this_method": false}, "notes_on_the_results": {"notes": ["Every transition is moved up by 1.68 eV, which makes the least direct gap 3.75 eV, as in HSE06. The band gap in HSE06 is 3.72 eV, and without phonons nothing is absorbed between the two.", "The transition across r²SCAN+U's least direct gap, at the zone-boundary point k = (0, 0.5, 0), is forbidden or nearly so: its Kane energy 2|p|²/m is under 0.01 eV. No transition at that point up to 3.0 eV higher has a mean Kane energy of 1 eV.", "Some polarisation reaches 1 per μm at 3.75 eV, and each has done so by 4.08 eV. But they don't all reach it at once until 5.07 eV.", "Up to 11 eV, the mean ε₂, smoothed by 0.1 eV, has 5 peaks, of which the lowest in energy and the most prominent are 0.24 at 4.0 eV, 1.4 at 6.5 eV, 1.3 at 8.0 eV and 0.92 at 9.7 eV.", "The remaining notes are on the crystal's structure and ground state.", "The crystal's relaxation moved far from the starting structure.", "The magnetic order is undecided, since the lowest states are too close to rank with confidence."]}, "run_times": {"this_property": ["HSE06 single point with band energies (30 atoms, 18 k-points, bands at 6 k-points, spin-polarised): 48 s on 16 vCPUs (AMD EPYC).", "r²SCAN+U single point with independent-particle optics (30 atoms, 100 k-points, 50-point k-mesh for the optics, 198 bands, k·p interpolation between the k-points, spin-polarised): 70 s on 16 vCPUs (AMD EPYC).", "r²SCAN+U single point with independent-particle optics (30 atoms, 100 k-points, 1 k-point for the optics, 54 empty bands, spin-polarised): 2.0 min on 16 vCPUs (Intel Xeon).", "Together these used 63 vCPU-minutes."]}}